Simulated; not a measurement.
{"formula": "PbBr2", "space_group": "Pnma", "property": "orbital make-up of the electronic states", "method": {"name": "r²SCAN+rVV10, with Löwdin's projections of the states", "program": "our DFT code", "known_error": "In our tests on 61 crystals, our DFT code and VASP agreed within 0.05 eV on a centre and 1 point on a share nine times in ten, but another choice of orbitals often changes a share by 10 to 60% of itself, and typically moves a centre by 0.1 eV, or by 0.3 for an early metal's d and 0.7 for a metal's p."}, "notes": ["Our DFT code projects the states on free atoms' orbitals, made orthogonal by Löwdin's method, and our own script averages over energy, so counts and shares are approximate.", "A shell's centre is the mean energy of the middle 80% of its filled states, over all its element's atoms, and its marks are the means around their 10% and 90% points. Its count includes its share of the bonds, so a formally empty shell has one too.", "Energies are from the valence-band top, and states are counted down to −17 eV. A shell may have gaps between its marks, so its centre is a mean and needn't be a level. Weight in a distant band can pull a mark far out, and the centre too.", "The shares of the highest filled and the lowest empty state are means over any states that are degenerate with them. Those within 0.3 eV can differ, since a flatter band nearby can outweigh that state.", "The rest of the states lies in shells that aren't named, such as most elements' outer s, or in no orbital, as between the atoms.", "These states are calculated without spin–orbit coupling, which would split Br 4p and Pb 6p.", "The remaining notes are on the crystal's structure and ground state.", "Without spin–orbit coupling, the gap in r²SCAN+rVV10 of a halide of Tl or Pb is typically about 10% too narrow.", "With spin–orbit coupling a gap in r²SCAN+rVV10 is usually too narrow, so it needn't be nearer the real one than the gap without."], "structure": {"cell": {"a": 8.004, "b": 4.725, "c": 9.58}, "sites": [["Pb", "4c", 0.2344, 0.25, 0.0895], ["Br", "4c", 0.0172, 0.25, 0.8384], ["Br", "4c", 0.1419, 0.25, 0.4206]], "relaxed_in": "r²SCAN+rVV10", "starting_structure": "a measured one from the Crystallography Open Database"}, "values": {"filled_shells": {"Pb 6s": {"electrons_per_atom": 2.0, "centre_eV": -6.31, "lower_mark_eV": -7.3, "upper_mark_eV": -0.9}, "Pb 6p": {"electrons_per_atom": 1.4, "centre_eV": null, "lower_mark_eV": null, "upper_mark_eV": -1.0}, "Br 4p": {"electrons_per_atom": 5.4, "centre_eV": -1.39, "lower_mark_eV": -3.2, "upper_mark_eV": -0.3}}, "shares_within_0.3_eV_of_the_valence_band_top_percent": {"Br 4p": 90, "Pb 6s": 7, "Pb 6p": 1, "the rest": 1}, "shares_within_0.3_eV_of_the_conduction_band_bottom_percent": {"Pb 6p": 78, "Br 4p": 10, "Pb 6s": 1, "the rest": 11}, "shares_of_the_highest_filled_state_percent": {"Br 4p": 94, "Pb 6s": 5, "Pb 6p": 1, "the rest": 1}, "shares_of_the_lowest_empty_state_percent": {"Pb 6p": 78, "Br 4p": 9, "Pb 6s": 1, "the rest": 13}}, "ground_state": {"method": "r²SCAN+rVV10", "program": "our DFT code", "energy_above_hull_meV_per_atom": 0, "magnetic_order": "none"}, "notes_on_the_results": {"notes": ["Part of Pb 6p lies far down, among the s bands, which pull its lower mark down to −13.8 eV, and can pull its centre too, which comes out at −3.48 eV, so neither is given as a value."]}, "run_times": {"this_property": ["Our DFT code, r²SCAN+rVV10 single point with density of states (12 atoms, 54 k-points, 504-point k-mesh for the density of states): 20 s on 16 vCPUs (AMD EPYC)."]}}